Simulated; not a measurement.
{"formula": "Ca2La2Zn3", "space_group": "R-3m", "property": "plasma frequency and Fermi velocity", "method": {"name": "r²SCAN", "program": "The DFT code and BoltzTraP2 26.3.1", "known_error": "In our tests on 28 metals, its plasma frequencies missed the measured ones by 13% in the median and were mostly too high, most of all in the magnets Fe and FeSn, at 1.7 and 2.6 times the measured."}, "notes": ["BoltzTraP2 interpolated the bands from 6228 irreducible k-points. The sums over the Fermi surface are at 300 K, without spin–orbit coupling. The plasma frequency is Drude's, unscreened. All electrons are taken to have one mean free path λ, which isn't calculated. Correlations that make electrons heavier are left out."], "structure": {"cell": {"a": 5.244, "c": 25.266}, "sites": [["Ca", "6c", 0, 0, 0.1275], ["La", "6c", 0, 0, 0.3805], ["Zn", "3a", 0, 0, 0], ["Zn", "6c", 0, 0, 0.2538]], "relaxed_in": "r²SCAN", "starting_structure": "a calculated one from the Alexandria database"}, "values": {"plasma_frequency_eV": 1.89, "rms_fermi_velocity_1e5_m_per_s": 2.9, "resistivity_times_mean_free_path_1e-16_ohm_m2": 43.0, "lowest_plasma_frequency_eV": 1.34, "highest_plasma_frequency_eV": 2.1, "resistivity_times_mean_free_path_along_best_axis_1e-16_ohm_m2": 34.9, "resistivity_times_mean_free_path_along_worst_axis_1e-16_ohm_m2": 79.3}, "ground_state": {"method": "r²SCAN", "program": "dft", "energy_above_hull_meV_per_atom": 69, "magnetic_order": "none"}, "notes_on_the_results": {"notes": ["The plasma frequency is 2.10 eV in the ab plane and 1.34 along c, with a root mean square of 1.89. On their own k-mesh, these sums have 0.46 states per eV and atom at the Fermi level.", "The resistivity times λ is 34.9 × 10⁻¹⁶ Ω m² in the ab plane and 79.3 along c, with a harmonic mean of 43.0."]}, "run_times": {"this_property": ["r²SCAN single point with band energies (7 atoms, 256 k-points, bands at 48 k-points): 11 s on 4 vCPUs (AMD EPYC).", "r²SCAN single point with band energies, 12 runs (7 atoms, 256 k-points): from 6 s (bands at 132 k-points) to 52 s (bands at 2,128 k-points) on 16 vCPUs (AMD EPYC), summing to 3.9 min.", "BoltzTraP2, band interpolation and Boltzmann transport, 5 runs (7 atoms): from 2 s (5 bands, 48 irreducible k-points) to 28 s (6 bands, 2,128 irreducible k-points) on 4 vCPUs (AMD EPYC), summing to 43 s.", "BoltzTraP2, band interpolation and Boltzmann transport (7 atoms, 6 bands, 6,228 irreducible k-points): 2.9 min on 32 vCPUs (AMD EPYC).", "Together these used 2.7 vCPU-hours."]}}